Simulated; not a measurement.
{"formula": "Ta2Al3", "space_group": "Fdd2", "property": "electric field gradients and quadrupole couplings", "method": {"name": "r²SCAN", "program": "dft", "known_error": "In our tests on 74 crystals, 83 quadrupole couplings of various elements lay typically 10% from the measured ones, and within 25% four times in five, though small ones can be far off."}, "notes": ["The gradients are for atoms at rest. Vzz is the tensor's principal value of largest size. A coupling is the size of eQVzz/h, for the isotope's tabulated quadrupole moment Q (Stone, IAEA, INDC(NDS)-0833, 2021). A site's number counts its element's sites in the structure's order.", "Spin–orbit coupling is left out, which can move the gradients at and beside Ta. In our tests it moved some heavy elements' by next to nothing, and Bi's in Bi₂Se₃ by over half."], "caution": "Some of these results are doubtful; see the notes after them.", "structure": {"cell": {"a": 9.145, "b": 13.207, "c": 5.301}, "sites": [["Ta", "16b", 0.0626, 0.1953, 0], ["Al", "8a", 0, 0, 0.1198], ["Al", "16b", 0.0647, 0.1129, 0.5134]], "relaxed_in": "r²SCAN", "starting_structure": "a calculated one from the Alexandria database"}, "values": {"sites": {"Ta": {"Vzz_1e21_V_per_m2": -10.7, "asymmetry": 0.51, "isotope": "181Ta", "quadrupole_coupling_size_MHz": 818, "highest_NQR_line_MHz": 171}, "Al1": {"Vzz_1e21_V_per_m2": -2.21, "asymmetry": 0.91, "Vzz_axis": "at 51° to its shortest bond (to Al)", "isotope": "27Al", "quadrupole_coupling_size_MHz": 7.84, "highest_NQR_line_MHz": 2.1}, "Al2": {"Vzz_1e21_V_per_m2": 1.85, "asymmetry": 0.83, "Vzz_axis": "at 39° to its shortest bond (to Al)", "isotope": "27Al", "quadrupole_coupling_size_MHz": 6.56, "highest_NQR_line_MHz": 1.78}}}, "ground_state": {"method": "r²SCAN", "program": "dft", "energy_above_hull_meV_per_atom": 89, "magnetic_order": "none"}, "notes_on_the_results": {"notes": ["By Löwdin's projections, Al1's p orbital along the axis of Vzz holds 0.80 electrons, and the two across it 0.74 each on average; Al2's p orbital along the axis of Vzz holds 0.69 electrons, and the two across it 0.83 each on average. These counts move charge from anions to cations, so they compare only between sites with like neighbours, and to about 0.03 electron. In our tests an imbalance of under 0.2 electron followed the gradient poorly.", "At Ta, a coarser mesh of k-points may change the gradient by up to a quarter, or by 0.04 × 10²¹ V/m² where it is small.", "Where the asymmetry is near 1, Vzz's sign and axis say little."]}, "run_times": {"this_property": ["r²SCAN single point with electric field gradients, 2 runs (10 atoms): 8 s (1,152 k-points) and 25 s (2,916 k-points) on 16 vCPUs.", "r²SCAN single point (10 atoms, 576 k-points): 22 s on 4 vCPUs (AMD EPYC).", "Together these used 10 vCPU-minutes."]}}